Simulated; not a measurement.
{"formula": "K3Sb", "space_group": "P6_3/mmc", "property": "orbital make-up of the electronic states", "method": {"name": "r²SCAN+rVV10, with Löwdin's projections of the states", "program": "our DFT code", "known_error": "In our tests on 61 crystals, our DFT code and VASP agreed within 0.05 eV on a centre and 1 point on a share nine times in ten, but another choice of orbitals often changes a share by 10 to 60% of itself, and typically moves a centre by 0.1 eV, or by 0.3 for an early metal's d and 0.7 for a metal's p."}, "notes": ["Our DFT code projects the states on free atoms' orbitals, made orthogonal by Löwdin's method, and our own script averages over energy, so counts and shares are approximate.", "A shell's centre is the mean energy of the middle 80% of its filled states, over all its element's atoms, and its marks are the means around their 10% and 90% points. Its count includes its share of the bonds, so a formally empty shell has one too.", "Energies are from the valence-band top, and states are counted down to −17 eV. A shell may have gaps between its marks, so its centre is a mean and needn't be a level. Weight in a distant band can pull a mark far out, and the centre too.", "The shares of the highest filled and the lowest empty state are means over any states that are degenerate with them. Those within 0.3 eV can differ, since a flatter band nearby can outweigh that state.", "These states are calculated without spin–orbit coupling, which would split Sb 5p.", "The remaining notes are on the crystal's structure and ground state.", "Without spin–orbit coupling, a narrow gap in r²SCAN+rVV10 of a compound of Sb, Te, Hg or Tl can be too wide as well as too narrow.", "With spin–orbit coupling a gap in r²SCAN+rVV10 is usually too narrow, so it needn't be nearer the real one than the gap without."], "caution": "Some of these results are doubtful; see the notes after them.", "values": {"filled_shells": {"K 3p": {"electrons_per_atom": 6.0, "centre_eV": -14.71, "lower_mark_eV": -14.9, "upper_mark_eV": -14.4}, "Sb 5s": {"electrons_per_atom": 1.8, "centre_eV": -7.21, "lower_mark_eV": -7.3, "upper_mark_eV": -7.1}, "Sb 5p": {"electrons_per_atom": 4.8, "centre_eV": -0.31, "lower_mark_eV": -0.9, "upper_mark_eV": 0.0}}, "shares_within_0.3_eV_of_the_valence_band_top_percent": {"Sb 5p": 90, "the rest": 10}, "shares_within_0.3_eV_of_the_conduction_band_bottom_percent": {"Sb 5s": 20, "Sb 5p": 12, "the rest": 68}, "shares_of_the_highest_filled_state_percent": {"Sb 5p": 94, "the rest": 6}, "shares_of_the_lowest_empty_state_percent": {"Sb 5s": 23, "the rest": 77}}, "structure": {"cell": {"a": 6.029, "c": 10.675}, "sites": [["K", "2b", 0, 0, 0.25], ["K", "4f", "1/3", "2/3", 0.5832], ["Sb", "2c", "1/3", "2/3", 0.25]], "relaxed_in": "r²SCAN+rVV10", "starting_structure": "a measured one from the Crystallography Open Database"}, "ground_state": {"method": "r²SCAN+rVV10", "program": "our DFT code", "energy_above_hull_meV_per_atom": 0, "magnetic_order": "none"}, "notes_on_the_results": {"notes": ["The highest energy at which K 3p holds most of the states is −14.42 eV, and the next band begins 7.00 eV above that.", "The rest of the states lies in shells that aren't named, such as most elements' outer s, or in no orbital, as between the atoms. At the conduction-band bottom it is so large that the named shells are a poor description. Most metals' empty p shells aren't projected on, so their neighbours' counts and shares take in part of that weight."]}, "run_times": {"this_property": ["Our DFT code, r²SCAN+rVV10 single point with density of states (8 atoms, 108 k-points, 726-point k-mesh for the density of states): 17 s on 16 vCPUs (AMD EPYC)."]}}